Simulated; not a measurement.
{"formula": "Rh6AuZn5", "space_group": "Immm", "property": "plasma frequency and Fermi velocity", "method": {"name": "r²SCAN", "program": "The DFT code and BoltzTraP2 26.3.1", "known_error": "In our tests on 28 metals, its plasma frequencies missed the measured ones by 13% in the median and were mostly too high, most of all in the magnets Fe and FeSn, at 1.7 and 2.6 times the measured."}, "notes": ["BoltzTraP2 interpolated the bands from 560 irreducible k-points. The sums over the Fermi surface are at 300 K, without spin–orbit coupling. The plasma frequency is Drude's, unscreened. All electrons are taken to have one mean free path λ, which isn't calculated. Correlations that make electrons heavier are left out."], "structure": {"cell": {"a": 4.255, "b": 6.091, "c": 12.735}, "sites": [["Rh", "4g", 0, 0.2676, 0], ["Rh", "8l", 0, 0.2413, 0.3301], ["Au", "2b", 0, 0.5, 0.5], ["Zn", "2c", 0.5, 0.5, 0], ["Zn", "4i", 0, 0, 0.1616], ["Zn", "4j", 0.5, 0, 0.3299]], "relaxed_in": "r²SCAN", "starting_structure": "a calculated one from the Alexandria database"}, "values": {"plasma_frequency_eV": 4.18, "rms_fermi_velocity_1e5_m_per_s": 3.44, "resistivity_times_mean_free_path_1e-16_ohm_m2": 10.9, "lowest_plasma_frequency_eV": 3.71, "highest_plasma_frequency_eV": 4.94, "resistivity_times_mean_free_path_along_best_axis_1e-16_ohm_m2": 8.13, "resistivity_times_mean_free_path_along_worst_axis_1e-16_ohm_m2": 13.9}, "ground_state": {"method": "r²SCAN", "program": "dft", "energy_above_hull_meV_per_atom": 68, "magnetic_order": "none"}, "notes_on_the_results": {"notes": ["The plasma frequency is 4.94 eV along a, 3.77 along c and 3.71 along b, with a root mean square of 4.18. On their own k-mesh, these sums have 0.77 states per eV and atom at the Fermi level.", "The resistivity times λ is 8.13 × 10⁻¹⁶ Ω m² along a, 12.5 along c and 13.9 along b, with a harmonic mean of 10.9."]}, "run_times": {"this_property": ["r²SCAN single point with band energies, 5 runs (12 atoms, 243 k-points): from 8 s (bands at 93 k-points) to 27 s (bands at 560 k-points) on 16 vCPUs, summing to 82 s.", "BoltzTraP2, band interpolation and Boltzmann transport, 3 runs (12 atoms, 10 bands): from 8 s (93 irreducible k-points) to 14 s (560 irreducible k-points) on 4 vCPUs (AMD EPYC), summing to 34 s.", "Together these used 24 vCPU-minutes."]}}